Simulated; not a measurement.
{"subject": "A step of wet etching: the Si–O bond of Si(NH₂)(OH)₂–OSiH₃, attacked in water by H₃O⁺ (hydrolysis), with 3 further water molecules", "context": "The cluster is a free molecule that stands for one site of silicon oxynitride, with no lattice to hold it. The etchant is met in acid baths. Clusters and etchants are crossed systematically, so this needn't be a workable etch, and one step's rate isn't a film's etch rate.", "cluster_smiles": "N[Si:1](O)(O)[O:2][SiH3]", "etchant_smiles": "[OH3+:3]", "numbered_atoms": "1 is the centre, 2 leaves it, and 3 or an atom like it attacks. Protons on N, O, S and halogens are free to move, so the names are of the starting forms.", "total_charge": 1, "method": {"search": "A learned potential (OrbMol-v2), with a correction for the solvent that we fitted to DFT, searched at random for the complexes, intermediates and saddles, with protons passing directly or by way of the other molecules. It kept only paths on which the named etchant breaks the named bond, though a water may bind the centre too, and which leave the cluster's other bonds whole. So an attack by another of the molecules, on another bond or on a capping group may be faster. Most of that search ran on a quicker network that we taught to copy the potential, which then refined the lowest. All structures are closed shells, so no path by way of radicals, or of the solid's own electrons and holes, was searched.", "structures_and_vibrations": "B3LYP-D4 in PySCF, in a C-PCM continuum of water with SMD's radii (but at least 2 Å for metals), then converged the lowest candidates, followed each saddle downhill to both its ends by relaxations in short steps, and gave the vibrations, by differences of its forces. Its basis is def2-SVP on H to F, and def2-TZVP on heavier atoms without the main groups' f functions, with diffuse functions on N, chalcogens and halogens. Every structure, vibration and energy here is from DFT or beyond. ", "energies": "Final energies are single points by PySCF, in the def2-TZVPD basis with density fitting, in SMD's continuum of water at 25 °C, with SMD18's radii for Br and I and at least 2 Å for each metal. Elements past Kr have def2's scalar-relativistic core potentials, and there is no other relativity, no spin–orbit coupling and no counterpoise correction. The second continuum is C-PCM, with 1.2 times the van der Waals radii (1.32 Å for H, and at least 2.4 Å for metals) and no surface tensions. The values in a vacuum are on the same structures. There most ions with two or more negative charges don't bind their last electrons, which only the basis holds in. CCSD(T) is a composite estimate of its basis limit in a vacuum, with ωB97M-V's solvation energy added: Hartree–Fock in quadruple zeta, MP2's correlation extrapolated from triple and quadruple zeta (both by PySCF), and Psi4's DLPNO-CCSD(T) less its local MP2 in triple zeta, with its normal cut-offs, but for a tight one on pairs and looser ones on triples. The bases are jun-cc-pV(n+d)Z for H, B to F and Al to Cl, cc-pwCVnZ for the d block, and aug-cc-pwCVnZ less its highest diffuse shell for the heavier p block, with core potentials from Cu on. The d block's outer cores and the heavier p block's d shells are correlated, and other cores are frozen. On 14 small reactions of ours, the local approximation was 0.014 eV (0.6% of their mean size) from canonical CCSD(T) on average, and at most 0.04 eV (3%), and bound every complex a little too weakly.", "charges_and_bond_orders": "Charges, Wiberg's bond orders (both in intrinsic atomic orbitals) and frontier levels are ωB97M-V's in SMD. Atoms are numbered by their lines in that point's own structure, and angles are in degrees.", "free_energies": "A free energy adds to each method's energy the zero-point and thermal terms of a rigid rotor and harmonic oscillator, with Grimme's free-rotor entropy for soft modes, at 1 mol/L. Each state is the lowest arrangement that was found for it, with no symmetry number or entropy of conformers, so values are for one bond. Changes of conformer and of hydrogen bonds, the moves of protons away from an intermediate's centre or within the reactants' and products' complexes, and a metal's uptake of water are all taken to be fast.", "barriers_and_rates": "The barrier is the largest rise in free energy along the path, from the separate reactants, their complex, or any intermediate that is reached before that rise's top. B3LYP-D4, with estimated thermal terms, judges which minima off the path are so reached. But where such a minimum seemed deep enough to raise the barrier, and its way in lay within about 30 kJ/mol of that top, ωB97M-V at 25 °C settles it for all methods. Every method's barrier is along the path that is lowest by ωB97M-V, which needn't be its own lowest. Rates are Eyring's, with no tunnelling or recrossing. The continuum is that of pure water at 25 °C at every temperature, which is a rough stand-in for a hot or concentrated bath, and its own entropy is counted in the energy. Bringing molecules together costs a gas's entropy here, so a barrier from the separate reactants probably grows too fast with temperature, by roughly 15 kJ/mol in 100 K, and these rates give no reliable activation energy."}, "known_errors": "These calculations missed their check against measurements, in every method. On 31 measured rates of molecules in water, ωB97M-V's barriers are 13 kJ/mol (17%) off on average, which is over a hundredfold in rate. It orders 49 of 53 clearly different pairs of molecules' rates rightly, but its differences are about as far off as the measured ones are large. Against 19 etch rates of Si, Ge and their compounds, each taken as one site's barrier, it's 27 kJ/mol (30%) off, and orders only 16 of 21 clear pairs rightly, so it doesn't predict selectivities. Its 22 activation energies are 30 kJ/mol (51%) too low on average. No molecule tested an oxidation, fluoride's attack on Si, or any bond of Si or Ge but Si–O, and nothing tested HfO₂, ZrO₂, a low-k film or any III–V compound but AlN. For Si–O bonds, ωB97M-V's barriers are 13 kJ/mol (19%) too high on average for four methylsiloxanes with H₃O⁺ and OH⁻, but 30 (30%) too low against six etch rates of silica. Water's own path also runs in such a bath, so a barrier above water's doesn't mean that this etchant slows the step. In our own tests, three new searches in place of the one, with an earlier and less thorough way of following them up, moved 102 barriers by 4 kJ/mol (6%) on average, 13 of them by over 10, and by at most 26. Converging and vibrating the structures again in a triple-zeta basis on every atom moved 21 smaller cases' barriers by 1.2 kJ/mol (1.4%) on average, and by at most 4. The forces leave out the grid's response. Adding it, on a finer grid, moved 34 structures' free energies by 0.3 kJ/mol on average (0.4% of a typical barrier), and by at most 3.", "separate_reactants": {"about": "The zero of every level is the cluster alone at 1 mol/L, and the etchant together with its waters at 1 mol/L, each in the continuum.", "cluster": {"centre": "Si2", "centre's_charge": 1.91, "centre's_neighbours": [{"atoms": "Si2–O5", "group": "O(Si), which leaves", "length_ang": 1.635, "bond_order": 0.7, "charge": -1.03, "hydrogen_bonds_accepted": 0}, {"atoms": "Si2–N1", "group": "NH₂", "length_ang": 1.692, "bond_order": 0.83, "charge": -1.07, "hydrogen_bonds_accepted": 0, "angle_from_the_leaving_atom": 117}, {"atoms": "Si2–O3", "group": "OH", "length_ang": 1.646, "bond_order": 0.73, "charge": -0.92, "hydrogen_bonds_accepted": 0, "angle_from_the_leaving_atom": 103}, {"atoms": "Si2–O4", "group": "OH", "length_ang": 1.642, "bond_order": 0.74, "charge": -0.92, "hydrogen_bonds_accepted": 0, "angle_from_the_leaving_atom": 107}], "highest_filled_eV": -10.074, "lowest_empty_eV": 0.682}, "etchant_with_its_waters": {"molecules": "H₃O⁺ + 3 H₂O", "highest_filled_eV": -12.24, "imaginary_modes_counted_as_real_per_cm": ["30i"]}}, "mechanism": "associative: the centre takes a new group, and the bond breaks afterwards", "lowest_path_found": [{"point": "the reactants' complex", "molecules": "Si₂H₈NO₃⁺ + 4 H₂O", "free_energy_at_25_C_kJ_per_mol": {"ωB97M-V": -5.0, "PBE0-D3(BJ)": -12.1, "r²SCAN-D4": -11.8, "LC-ωPBE-D3(BJ)": -3.6, "CCSD(T)": -6.4, "ωB97M-V in C-PCM": -14.0}, "energy_without_thermal_terms_by_ωB97M-V_kJ_per_mol": -81.8, "centre": "Si2", "centre's_charge": 1.95, "centre's_neighbours": [{"atoms": "Si2–O5", "group": "O(Si), which leaves", "length_ang": 1.6, "bond_order": 0.78, "charge": -1.01, "hydrogen_bonds_accepted": 0}, {"atoms": "Si2–N1", "group": "NH₃", "length_ang": 1.832, "bond_order": 0.53, "charge": -0.81, "hydrogen_bonds_accepted": 0, "angle_from_the_leaving_atom": 106}, {"atoms": "Si2–O3", "group": "OH", "length_ang": 1.608, "bond_order": 0.82, "charge": -0.93, "hydrogen_bonds_accepted": 0, "angle_from_the_leaving_atom": 110}, {"atoms": "Si2–O4", "group": "OH", "length_ang": 1.608, "bond_order": 0.82, "charge": -0.93, "hydrogen_bonds_accepted": 0, "angle_from_the_leaving_atom": 111}], "imaginary_modes_counted_as_real_per_cm": ["13i"]}, {"point": "saddle 1", "what": "Between the two ends of its descents, Si2–O9 forms.", "unstable_mode_per_cm": "135i", "that_mode_mostly_changes": ["Si2–O9"], "free_energy_at_25_C_kJ_per_mol": {"ωB97M-V": 0.6, "PBE0-D3(BJ)": 4.8, "r²SCAN-D4": 0.0, "LC-ωPBE-D3(BJ)": 6.7, "CCSD(T)": 1.6, "ωB97M-V in C-PCM": -11.0}, "energy_without_thermal_terms_by_ωB97M-V_kJ_per_mol": -80.1, "centre": "Si2", "centre's_charge": 1.89, "centre's_neighbours": [{"atoms": "Si2–O5", "group": "O(Si), which leaves", "length_ang": 1.623, "bond_order": 0.73, "charge": -1.02, "hydrogen_bonds_accepted": 0}, {"atoms": "Si2–N1", "group": "NH₃", "length_ang": 1.872, "bond_order": 0.5, "charge": -0.77, "hydrogen_bonds_accepted": 0, "angle_from_the_leaving_atom": 95}, {"atoms": "Si2–O3", "group": "OH", "length_ang": 1.623, "bond_order": 0.8, "charge": -0.92, "hydrogen_bonds_accepted": 0, "angle_from_the_leaving_atom": 119}, {"atoms": "Si2–O4", "group": "OH", "length_ang": 1.623, "bond_order": 0.8, "charge": -0.92, "hydrogen_bonds_accepted": 0, "angle_from_the_leaving_atom": 118}, {"atoms": "Si2–O9", "group": "OH₂", "length_ang": 2.336, "bond_order": 0.2, "charge": -0.73, "hydrogen_bonds_accepted": 0, "angle_from_the_leaving_atom": 83}]}, {"point": "intermediate 1", "what": "an adduct", "molecules": "Si₂H₁₀NO₄⁺ + 3 H₂O", "free_energy_at_25_C_kJ_per_mol": {"ωB97M-V": -8.2, "PBE0-D3(BJ)": -6.3, "r²SCAN-D4": -11.5, "LC-ωPBE-D3(BJ)": -6.5, "CCSD(T)": -8.8, "ωB97M-V in C-PCM": -11.2}, "energy_without_thermal_terms_by_ωB97M-V_kJ_per_mol": -92.7, "centre": "Si2", "centre's_charge": 1.88, "centre's_neighbours": [{"atoms": "Si2–O5", "group": "O(Si), which leaves", "length_ang": 1.64, "bond_order": 0.68, "charge": -1.03, "hydrogen_bonds_accepted": 0}, {"atoms": "Si2–N1", "group": "NH₃", "length_ang": 1.927, "bond_order": 0.45, "charge": -0.76, "hydrogen_bonds_accepted": 0, "angle_from_the_leaving_atom": 91}, {"atoms": "Si2–O3", "group": "OH", "length_ang": 1.656, "bond_order": 0.73, "charge": -0.91, "hydrogen_bonds_accepted": 0, "angle_from_the_leaving_atom": 121}, {"atoms": "Si2–O4", "group": "OH", "length_ang": 1.643, "bond_order": 0.77, "charge": -0.93, "hydrogen_bonds_accepted": 0, "angle_from_the_leaving_atom": 118}, {"atoms": "Si2–O8", "group": "OH₂", "length_ang": 1.905, "bond_order": 0.41, "charge": -0.71, "hydrogen_bonds_accepted": 0, "angle_from_the_leaving_atom": 89}]}, {"point": "saddle 2", "what": "Between the two ends of its descents, H19 moves from O7 to O9.", "unstable_mode_per_cm": "421i", "that_mode_mostly_changes": ["O7–H19", "O9–H19"], "free_energy_at_25_C_kJ_per_mol": {"ωB97M-V": 1.9, "PBE0-D3(BJ)": -4.0, "r²SCAN-D4": -9.6, "LC-ωPBE-D3(BJ)": -3.0, "CCSD(T)": 5.3, "ωB97M-V in C-PCM": 1.8}, "energy_without_thermal_terms_by_ωB97M-V_kJ_per_mol": -76.5, "note": "By ωB97M-V, with the thermal terms, it lies under a neighbouring minimum, and so is no barrier from that side.", "centre": "Si2", "centre's_charge": 1.88, "centre's_neighbours": [{"atoms": "Si2–O5", "group": "O(Si), which leaves", "length_ang": 1.647, "bond_order": 0.69, "charge": -1.02, "hydrogen_bonds_accepted": 0}, {"atoms": "Si2–N1", "group": "NH₃", "length_ang": 1.95, "bond_order": 0.44, "charge": -0.76, "hydrogen_bonds_accepted": 0, "angle_from_the_leaving_atom": 88}, {"atoms": "Si2–O3", "group": "OH", "length_ang": 1.673, "bond_order": 0.69, "charge": -0.88, "hydrogen_bonds_accepted": 1, "angle_from_the_leaving_atom": 118}, {"atoms": "Si2–O4", "group": "OH", "length_ang": 1.66, "bond_order": 0.73, "charge": -0.91, "hydrogen_bonds_accepted": 0, "angle_from_the_leaving_atom": 118}, {"atoms": "Si2–O7", "group": "OH", "length_ang": 1.807, "bond_order": 0.51, "charge": -0.79, "hydrogen_bonds_accepted": 1, "angle_from_the_leaving_atom": 95}], "other_changing_bonds": [{"atoms": "O7–H19", "length_ang": 1.254, "bond_order": 0.38}, {"atoms": "O9–H19", "length_ang": 1.163, "bond_order": 0.46}]}, {"point": "intermediate 2", "what": "an adduct", "molecules": "Si₂H₉NO₄ + H₃O⁺ + 2 H₂O", "free_energy_at_25_C_kJ_per_mol": {"ωB97M-V": 6.3, "PBE0-D3(BJ)": 0.4, "r²SCAN-D4": -4.9, "LC-ωPBE-D3(BJ)": 2.1, "CCSD(T)": 9.7, "ωB97M-V in C-PCM": 8.4}, "energy_without_thermal_terms_by_ωB97M-V_kJ_per_mol": -77.0, "centre": "Si2", "centre's_charge": 1.87, "centre's_neighbours": [{"atoms": "Si2–O5", "group": "O(Si), which leaves", "length_ang": 1.653, "bond_order": 0.68, "charge": -1.02, "hydrogen_bonds_accepted": 0}, {"atoms": "Si2–N1", "group": "NH₃", "length_ang": 1.962, "bond_order": 0.43, "charge": -0.76, "hydrogen_bonds_accepted": 0, "angle_from_the_leaving_atom": 87}, {"atoms": "Si2–O3", "group": "OH", "length_ang": 1.678, "bond_order": 0.68, "charge": -0.88, "hydrogen_bonds_accepted": 1, "angle_from_the_leaving_atom": 118}, {"atoms": "Si2–O4", "group": "OH", "length_ang": 1.666, "bond_order": 0.73, "charge": -0.91, "hydrogen_bonds_accepted": 0, "angle_from_the_leaving_atom": 118}, {"atoms": "Si2–O7", "group": "OH", "length_ang": 1.778, "bond_order": 0.55, "charge": -0.83, "hydrogen_bonds_accepted": 1, "angle_from_the_leaving_atom": 96}]}, {"point": "saddle 3", "what": "Between the two ends of its descents, H22 moves from O10 to O5.", "unstable_mode_per_cm": "407i", "that_mode_mostly_changes": ["O10–H22", "O5–H22"], "free_energy_at_25_C_kJ_per_mol": {"ωB97M-V": 10.4, "PBE0-D3(BJ)": 8.0, "r²SCAN-D4": 2.0, "LC-ωPBE-D3(BJ)": 8.0, "CCSD(T)": 13.4, "ωB97M-V in C-PCM": 7.8}, "energy_without_thermal_terms_by_ωB97M-V_kJ_per_mol": -66.5, "centre": "Si2", "centre's_charge": 1.86, "centre's_neighbours": [{"atoms": "Si2–O5", "group": "OH(Si), which leaves", "length_ang": 1.844, "bond_order": 0.45, "charge": -0.89, "hydrogen_bonds_accepted": 0}, {"atoms": "Si2–N1", "group": "NH₃", "length_ang": 1.953, "bond_order": 0.44, "charge": -0.77, "hydrogen_bonds_accepted": 0, "angle_from_the_leaving_atom": 178}, {"atoms": "Si2–O3", "group": "OH", "length_ang": 1.661, "bond_order": 0.72, "charge": -0.92, "hydrogen_bonds_accepted": 0, "angle_from_the_leaving_atom": 92}, {"atoms": "Si2–O4", "group": "OH", "length_ang": 1.649, "bond_order": 0.75, "charge": -0.93, "hydrogen_bonds_accepted": 0, "angle_from_the_leaving_atom": 94}, {"atoms": "Si2–O8", "group": "OH", "length_ang": 1.661, "bond_order": 0.7, "charge": -0.9, "hydrogen_bonds_accepted": 0, "angle_from_the_leaving_atom": 87}], "other_changing_bonds": [{"atoms": "O5–H22", "length_ang": 1.164, "bond_order": 0.46}, {"atoms": "O10–H22", "length_ang": 1.254, "bond_order": 0.38}]}, {"point": "intermediate 3", "what": "an adduct", "molecules": "Si₂H₁₀NO₄⁺ + 3 H₂O", "free_energy_at_25_C_kJ_per_mol": {"ωB97M-V": 9.2, "PBE0-D3(BJ)": 11.1, "r²SCAN-D4": 6.2, "LC-ωPBE-D3(BJ)": 9.5, "CCSD(T)": 10.2, "ωB97M-V in C-PCM": 3.3}, "energy_without_thermal_terms_by_ωB97M-V_kJ_per_mol": -69.1, "centre": "Si2", "centre's_charge": 1.87, "centre's_neighbours": [{"atoms": "Si2–O5", "group": "OH(Si), which leaves", "length_ang": 1.892, "bond_order": 0.4, "charge": -0.85, "hydrogen_bonds_accepted": 0}, {"atoms": "Si2–N1", "group": "NH₃", "length_ang": 1.935, "bond_order": 0.46, "charge": -0.77, "hydrogen_bonds_accepted": 0, "angle_from_the_leaving_atom": 178}, {"atoms": "Si2–O3", "group": "OH", "length_ang": 1.656, "bond_order": 0.73, "charge": -0.91, "hydrogen_bonds_accepted": 0, "angle_from_the_leaving_atom": 91}, {"atoms": "Si2–O4", "group": "OH", "length_ang": 1.64, "bond_order": 0.76, "charge": -0.94, "hydrogen_bonds_accepted": 0, "angle_from_the_leaving_atom": 92}, {"atoms": "Si2–O8", "group": "OH", "length_ang": 1.657, "bond_order": 0.71, "charge": -0.9, "hydrogen_bonds_accepted": 0, "angle_from_the_leaving_atom": 85}]}, {"point": "saddle 4", "what": "Between the two ends of its descents, Si2–O5 breaks.", "unstable_mode_per_cm": "99i", "that_mode_mostly_changes": ["Si2–O5"], "free_energy_at_25_C_kJ_per_mol": {"ωB97M-V": 22.6, "PBE0-D3(BJ)": 24.7, "r²SCAN-D4": 20.6, "LC-ωPBE-D3(BJ)": 25.2, "CCSD(T)": 25.8, "ωB97M-V in C-PCM": 15.1}, "energy_without_thermal_terms_by_ωB97M-V_kJ_per_mol": -59.3, "centre": "Si2", "centre's_charge": 1.89, "centre's_neighbours": [{"atoms": "Si2–O5", "group": "OH(Si), which leaves", "length_ang": 2.198, "bond_order": 0.25, "charge": -0.86, "hydrogen_bonds_accepted": 0}, {"atoms": "Si2–N1", "group": "NH₃", "length_ang": 1.883, "bond_order": 0.49, "charge": -0.77, "hydrogen_bonds_accepted": 0, "angle_from_the_leaving_atom": 177}, {"atoms": "Si2–O3", "group": "OH", "length_ang": 1.623, "bond_order": 0.79, "charge": -0.93, "hydrogen_bonds_accepted": 0, "angle_from_the_leaving_atom": 88}, {"atoms": "Si2–O4", "group": "OH", "length_ang": 1.642, "bond_order": 0.75, "charge": -0.91, "hydrogen_bonds_accepted": 0, "angle_from_the_leaving_atom": 85}, {"atoms": "Si2–O8", "group": "OH", "length_ang": 1.631, "bond_order": 0.77, "charge": -0.92, "hydrogen_bonds_accepted": 0, "angle_from_the_leaving_atom": 87}]}, {"point": "the products' complex", "molecules": "SiH₆NO₃⁺ + SiH₄O + 3 H₂O", "free_energy_at_25_C_kJ_per_mol": {"ωB97M-V": 11.9, "PBE0-D3(BJ)": 3.6, "r²SCAN-D4": 3.8, "LC-ωPBE-D3(BJ)": 12.8, "CCSD(T)": 12.3, "ωB97M-V in C-PCM": 7.8}, "energy_without_thermal_terms_by_ωB97M-V_kJ_per_mol": -65.1, "centre": "Si2", "centre's_charge": 1.96, "centre's_neighbours": [{"atoms": "Si2–O5", "group": "OH(Si), which leaves", "length_ang": 3.721, "bond_order": 0, "charge": -0.88, "hydrogen_bonds_accepted": 2}, {"atoms": "Si2–N1", "group": "NH₃", "length_ang": 1.828, "bond_order": 0.54, "charge": -0.81, "hydrogen_bonds_accepted": 0}, {"atoms": "Si2–O3", "group": "OH", "length_ang": 1.61, "bond_order": 0.81, "charge": -0.93, "hydrogen_bonds_accepted": 0}, {"atoms": "Si2–O4", "group": "OH", "length_ang": 1.616, "bond_order": 0.8, "charge": -0.9, "hydrogen_bonds_accepted": 0}, {"atoms": "Si2–O8", "group": "OH", "length_ang": 1.609, "bond_order": 0.82, "charge": -0.93, "hydrogen_bonds_accepted": 0}]}], "another_path": {"mechanism": "associative: the centre takes a new group, and the bond breaks afterwards", "points": ["the reactants' complex", "saddle 1", "intermediate 1", "saddle 2", "intermediate 2", {"point": "saddle 5", "what": "Between the two ends of its descents, Si2–O5 breaks and H22 moves from O10 to O5.", "unstable_mode_per_cm": "120i", "that_mode_mostly_changes": ["Si2–O5"], "free_energy_at_25_C_kJ_per_mol": {"ωB97M-V": 27.8, "PBE0-D3(BJ)": 30.8, "r²SCAN-D4": 25.5, "LC-ωPBE-D3(BJ)": 31.9, "CCSD(T)": 31.7, "ωB97M-V in C-PCM": 22.5}, "energy_without_thermal_terms_by_ωB97M-V_kJ_per_mol": -49.5, "centre": "Si2", "centre's_charge": 1.91, "centre's_neighbours": [{"atoms": "Si2–O5", "group": "OH(Si), which leaves", "length_ang": 2.372, "bond_order": 0.18, "charge": -0.88, "hydrogen_bonds_accepted": 0}, {"atoms": "Si2–N1", "group": "NH₃", "length_ang": 1.868, "bond_order": 0.51, "charge": -0.78, "hydrogen_bonds_accepted": 0, "angle_from_the_leaving_atom": 175}, {"atoms": "Si2–O3", "group": "OH", "length_ang": 1.635, "bond_order": 0.76, "charge": -0.89, "hydrogen_bonds_accepted": 1, "angle_from_the_leaving_atom": 80}, {"atoms": "Si2–O4", "group": "OH", "length_ang": 1.611, "bond_order": 0.82, "charge": -0.91, "hydrogen_bonds_accepted": 0, "angle_from_the_leaving_atom": 87}, {"atoms": "Si2–O8", "group": "OH", "length_ang": 1.63, "bond_order": 0.75, "charge": -0.9, "hydrogen_bonds_accepted": 0, "angle_from_the_leaving_atom": 83}]}, "the products' complex"]}, "net_reaction": {"about": "That bond's reaction with the neutral reagent, between separate molecules in the continuum with no explicit water, each at 1 mol/L but for water, which is pure. Against eight measured equilibria, ωB97M-V's net reactions are 28 kJ/mol (109%) too favourable for the four in which HF replaces a borate's OH, and 6 (47%) off on average for the rest.", "smiles": "N[Si](O)(O)O[SiH3] + O >> N[Si](O)(O)O + O[SiH3]", "free_energy_at_25_C_kJ_per_mol": {"ωB97M-V": 5.2, "PBE0-D3(BJ)": 5.5, "r²SCAN-D4": 4.6, "LC-ωPBE-D3(BJ)": 6.9, "CCSD(T)": 7.3, "ωB97M-V in C-PCM": 5.9}, "energy_without_thermal_terms_by_ωB97M-V_kJ_per_mol": 19.2}, "starts_in_the_search": 11846, "series": ["Si–OSiH₃, with OH or NH₂ on the centre, in which what changes is the number of NH₂ groups on the centre", "Si(NH₂)(OH)₂–OSiH₃ with each etchant"], "structures_ang": {"the separate cluster": ["N 1.015 1.491 1.122", "Si -0.299 0.729 0.376", "O -1.072 -0.232 1.466", "O -1.220 1.950 -0.220", "O 0.027 -0.289 -0.861", "Si 0.320 -1.846 -1.307", "H 1.499 2.260 0.663", "H 1.644 0.965 1.724", "H -1.303 0.148 2.327", "H -1.840 1.751 -0.938", "H -0.870 -2.689 -1.037", "H 0.619 -1.855 -2.758", "H 1.481 -2.383 -0.555"], "the reactants' complex": ["N -1.643 -0.474 0.969", "Si -0.175 0.610 1.135", "O 1.075 -0.382 1.334", "O -0.187 1.554 -0.167", "O -0.407 1.469 2.464", "Si -0.835 2.825 3.309", "O -1.049 -1.774 -1.473", "O 0.131 0.450 -2.547", "O 2.602 -0.632 -2.480", "O 1.469 -2.236 -0.525", "H 1.723 -3.130 -0.249", "H -2.524 0.054 0.922", "H 1.280 -1.098 0.665", "H -0.054 1.184 -1.090", "H -0.498 4.027 2.514", "H -2.292 2.779 3.573", "H -0.082 2.819 4.582", "H -0.061 0.969 -3.343", "H -0.773 -1.022 -2.050", "H -1.635 -2.334 -2.005", "H -1.579 -1.038 0.085", "H 1.074 0.140 -2.625", "H 2.355 -1.265 -1.766", "H 3.270 -0.052 -2.083", "H 0.555 -2.303 -0.896", "H -1.740 -1.141 1.746"], "saddle 1": ["N 2.274 0.742 2.130", "Si 1.036 -0.033 0.959", "O -0.266 0.613 1.683", "O 1.663 0.643 -0.376", "O 1.440 -1.564 1.315", "Si 1.098 -3.143 0.965", "O 0.086 0.618 -2.565", "O -2.128 2.149 -1.929", "O -0.482 -1.073 -0.481", "O -2.567 0.538 0.276", "H 2.238 1.768 2.112", "H 2.116 0.461 3.105", "H -2.546 1.175 -0.477", "H 1.157 0.673 -1.226", "H 1.361 -3.437 -0.462", "H 2.010 -3.954 1.806", "H -0.303 -3.470 1.311", "H -1.942 3.081 -1.729", "H -0.682 1.231 -2.468", "H 0.381 0.675 -3.486", "H 3.240 0.477 1.904", "H -2.838 2.174 -2.591", "H -0.337 -0.748 -1.395", "H -1.393 -0.778 -0.267", "H -3.464 0.560 0.643", "H -1.152 0.620 1.243"], "intermediate 1": ["N -1.775 -1.958 1.585", "Si -0.817 -0.468 0.826", "O -1.694 0.527 1.817", "O -1.362 -0.912 -0.659", "O 0.615 -1.091 1.326", "Si 2.000 -0.950 2.191", "O 2.059 0.440 -1.551", "O 0.106 1.057 0.153", "O -1.335 2.524 -1.458", "O -0.397 0.385 -2.905", "H -2.786 -1.899 1.423", "H -1.463 -2.849 1.186", "H -1.468 1.468 1.817", "H -1.049 -0.439 -1.465", "H 2.446 0.464 2.237", "H 3.042 -1.777 1.539", "H 1.777 -1.435 3.575", "H -0.446 1.710 -0.388", "H 2.523 -0.396 -1.381", "H 2.757 1.099 -1.693", "H -1.642 -2.025 2.599", "H 0.902 0.847 -0.414", "H -1.103 1.932 -2.209", "H -0.972 3.393 -1.689", "H 0.558 0.375 -2.679", "H -0.476 -0.022 -3.781"], "saddle 2": ["N -1.083 -1.833 1.829", "Si 0.113 -0.344 1.436", "O -1.270 0.524 1.072", "O 0.683 -0.521 2.986", "O 0.784 -1.261 0.244", "Si 1.781 -1.417 -1.046", "O 1.126 1.117 1.114", "O -2.309 -0.279 -1.377", "O 0.885 2.470 -0.875", "O -0.502 1.268 -2.671", "H -0.562 -2.674 2.093", "H -1.729 -1.629 2.598", "H -1.161 1.476 0.928", "H 1.314 0.143 3.300", "H 0.969 -1.597 -2.274", "H 2.633 -2.612 -0.842", "H 2.644 -0.221 -1.203", "H -3.233 -0.017 -1.511", "H 0.993 1.817 0.081", "H 2.076 1.040 1.292", "H -1.658 -2.086 1.019", "H -2.088 -0.001 -0.460", "H 0.329 1.980 -1.587", "H 0.410 3.288 -0.651", "H -1.181 0.673 -2.256", "H 0.038 0.696 -3.239"], "intermediate 2": ["N -1.074 -1.844 1.835", "Si 0.126 -0.345 1.435", "O -1.275 0.505 1.072", "O 0.684 -0.530 2.993", "O 0.789 -1.289 0.251", "Si 1.835 -1.412 -1.003", "O 1.111 1.097 1.100", "O -2.331 -0.248 -1.368", "O 0.849 2.468 -0.944", "O -0.536 1.275 -2.662", "H -0.550 -2.683 2.103", "H -1.720 -1.639 2.604", "H -1.159 1.454 0.915", "H 1.316 0.136 3.301", "H 1.096 -1.314 -2.285", "H 2.504 -2.733 -0.927", "H 2.863 -0.342 -0.955", "H -3.252 0.033 -1.478", "H 0.957 1.875 -0.055", "H 2.062 1.022 1.273", "H -1.648 -2.102 1.027", "H -2.090 -0.004 -0.445", "H 0.260 1.956 -1.654", "H 0.388 3.292 -0.709", "H -1.222 0.693 -2.231", "H 0.018 0.680 -3.192"], "saddle 3": ["N 2.971 1.222 1.129", "Si 1.229 0.946 0.290", "O 2.024 1.029 -1.166", "O 1.141 -0.491 1.093", "O -0.403 0.716 -0.538", "Si -1.847 1.504 -0.184", "O -1.797 -2.907 -1.131", "O 0.592 2.320 0.975", "O -1.198 -1.967 1.384", "O -0.435 -0.990 -2.250", "H 2.924 1.218 2.154", "H 3.416 2.103 0.852", "H 1.477 1.005 -1.964", "H 0.285 -0.974 1.109", "H -2.860 0.804 -1.008", "H -2.177 1.354 1.248", "H -1.788 2.927 -0.575", "H 1.086 2.809 1.646", "H -1.408 -3.789 -1.239", "H -0.972 -1.774 -1.897", "H 3.623 0.475 0.869", "H -0.438 -0.097 -1.370", "H -1.630 -2.660 -0.189", "H -1.922 -1.451 1.773", "H -1.010 -2.660 2.038", "H -0.882 -0.674 -3.051"], "intermediate 3": ["N -2.734 -0.819 -2.075", "Si -1.029 -0.701 -1.168", "O -0.420 0.005 -2.537", "O -1.733 0.223 -0.010", "O 0.663 -0.614 -0.325", "Si 1.438 -1.836 0.558", "O 1.718 1.646 -0.409", "O -0.893 -2.340 -0.963", "O 1.612 2.564 2.138", "O -0.496 0.738 2.337", "H -3.071 0.112 -2.344", "H -3.468 -1.231 -1.488", "H -1.129 1.071 2.990", "H -1.228 0.432 0.818", "H 2.585 -1.149 1.193", "H 1.920 -2.892 -0.354", "H 0.526 -2.375 1.584", "H 2.632 1.610 -0.732", "H 0.224 1.407 2.314", "H 1.763 2.030 0.504", "H -1.637 -2.926 -1.161", "H -2.694 -1.373 -2.937", "H 1.412 3.507 2.257", "H 2.376 2.390 2.712", "H 0.530 0.189 -2.562", "H 1.131 0.332 -0.342"], "saddle 4": ["N -3.025 -0.579 -1.801", "Si -1.295 -0.671 -1.063", "O -1.807 -0.488 0.467", "O -1.069 -2.182 -1.664", "O 0.745 -0.869 -0.269", "Si 1.380 -1.824 0.959", "O 1.738 1.404 -1.003", "O -0.754 0.622 -1.898", "O 1.629 2.476 1.484", "O -0.445 0.807 2.351", "H -3.483 0.316 -1.594", "H -3.642 -1.314 -1.435", "H -0.136 0.329 3.134", "H -0.172 -2.545 -1.674", "H 0.238 -2.420 1.682", "H 2.206 -0.976 1.845", "H 2.213 -2.894 0.362", "H 2.581 1.517 -1.468", "H 0.309 1.376 2.075", "H 1.796 1.906 -0.152", "H 0.119 1.027 -1.703", "H -3.022 -0.681 -2.823", "H 1.399 3.415 1.574", "H 2.443 2.367 2.003", "H -1.235 -0.053 1.156", "H 1.288 -0.067 -0.547"], "the products' complex": ["N -1.188 -1.827 -0.680", "Si -1.415 -0.432 -1.839", "O 0.046 -0.108 -2.432", "O -2.392 -1.066 -2.958", "O 0.700 -0.749 1.207", "Si 1.444 -1.541 2.470", "O 1.896 0.680 -0.694", "O -2.136 0.733 -0.994", "O 1.102 3.066 0.238", "O -0.945 1.500 1.254", "H -0.530 -1.554 0.088", "H -0.786 -2.661 -1.129", "H -1.500 1.666 2.032", "H -2.677 -0.564 -3.737", "H 2.217 -0.585 3.299", "H 2.355 -2.594 1.958", "H 0.355 -2.148 3.266", "H 1.722 1.621 -0.412", "H -0.422 0.690 1.453", "H 2.838 0.618 -0.915", "H -1.732 1.088 -0.151", "H -2.064 -2.126 -0.231", "H 0.303 2.667 0.652", "H 0.764 3.665 -0.445", "H 0.779 0.228 -1.840", "H 1.267 -0.267 0.539"], "saddle 5": ["N 2.547 -0.027 1.829", "Si 0.866 0.297 1.083", "O 0.172 -1.025 1.751", "O 1.390 0.306 -0.440", "O -1.319 0.491 0.180", "Si -2.156 1.926 0.098", "O 0.142 -3.150 -0.271", "O 0.465 1.692 1.822", "O 0.106 0.485 -2.810", "O -1.562 -1.405 -1.595", "H 2.518 -0.074 2.855", "H 3.231 0.701 1.587", "H -0.799 -1.047 1.722", "H 0.827 0.420 -1.248", "H -2.630 2.290 1.452", "H -1.288 3.003 -0.432", "H -3.315 1.737 -0.808", "H 0.957 2.505 1.625", "H 0.245 -2.623 0.544", "H -0.988 -0.928 -2.230", "H 2.952 -0.917 1.507", "H -1.504 -0.239 -0.496", "H -0.229 -3.996 0.022", "H 0.739 0.377 -3.537", "H -0.383 1.298 -3.017", "H -0.984 -2.097 -1.193"]}, "run_times": ["search by a learned potential (OrbMol-v2) plus a model of solvation (26 atoms): 738 s on 32 vCPUs (AMD EPYC).", "convergence of saddles, with the descents to their ends, by B3LYP-D4 in C-PCM water, in PySCF, 5 runs (26 atoms): 420 to 912 s each on 8 vCPUs (AMD EPYC, Intel Xeon).", "relaxation of the lowest candidates by B3LYP-D4 in C-PCM water, in PySCF, 5 runs (26 atoms): 278 to 412 s each on 8 vCPUs (AMD EPYC, Intel Xeon).", "vibrations by B3LYP-D4 in C-PCM water, in PySCF, 11 runs (26 atoms): 539 to 782 s each on 16 vCPUs (AMD EPYC, Intel Xeon).", "def2-TZVPD single points in PySCF, in four functionals in SMD water, and in ωB97M-V also in C-PCM and a vacuum, 16 runs (3 to 26 atoms): 18 to 911 s each on 4 vCPUs (AMD EPYC, Intel Xeon).", "search by a learned potential (OrbMol-v2) plus a model of solvation, 3 runs (13 atoms): 108 to 310 s each on 16 vCPUs (AMD EPYC, Intel Xeon).", "relaxation of the lowest candidates by B3LYP-D4 in C-PCM water, in PySCF, 5 runs (3 to 13 atoms): 17 to 188 s each on 4 vCPUs (AMD EPYC).", "vibrations by B3LYP-D4 in C-PCM water, in PySCF, 5 runs (3 to 13 atoms): 7 to 245 s each on 4 vCPUs (AMD EPYC, Intel Xeon).", "search by a learned potential (OrbMol-v2) plus a model of solvation, 3 runs (3 to 10 atoms): 10 to 237 s each on 4 vCPUs (AMD EPYC)."]}